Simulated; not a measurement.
{"formula": "C2H5ClZn", "space_group": "Pbca", "property": "spin–orbit splittings at the band edges", "method": {"name": "r²SCAN with spin–orbit coupling", "program": "dft", "known_error": "In our tests on 11 semiconductors with no atom heavier than tellurium, r²SCAN's split-off energies were typically 5% under the measured ones (in Carrier and Wei, arXiv:cond-mat/0403409), while its gaps are usually too narrow, and its spin splittings have had only one test against measurement (Sakano et al., arXiv:1205.3005)."}, "notes": ["The bands, and so the gap, were made self-consistent with spin–orbit coupling, with no atom moved.", "The crystal has an inversion, which with time reversal keeps every level twofold, so no band's spins are split.", "Coordinates of k are in the reciprocal axes of the conventional cell.", "The remaining notes are on the crystal's structure and ground state.", "The gap in r²SCAN+rVV10 is typically 20 to 30% too narrow, by our tests."], "values": {"r²SCAN_gap_without_the_coupling_eV": 4.03, "r²SCAN_gap_with_the_coupling_eV": 4.03, "valence_top_at": "near k = (0, 0, 0.33)", "conduction_bottom_at": "Γ", "valence_spin_splitting_meV": 0, "valence_spin_splitting_coefficient_α_eV_Å": 0, "conduction_spin_splitting_meV": 0, "conduction_spin_splitting_coefficient_α_eV_Å": 0}, "structure": {"cell": {"a": 5.883, "b": 21.255, "c": 6.166}, "sites": [["Zn", "8c", 0.183, 0.1899, 0.0163], ["C", "8c", 0.1102, 0.1036, 0.9398], ["C", "8c", 0.248, 0.5556, 0.0642], ["H", "8c", 0.071, 0.5977, 0.5261], ["H", "8c", 0.0685, 0.5583, 0.0201], ["H", "8c", 0.1311, 0.0977, 0.7649], ["H", "8c", 0.1962, 0.0074, 0.0316], ["H", "8c", 0.2407, 0.0625, 0.2394], ["Cl", "8c", 0.1019, 0.2071, 0.4211]], "relaxed_in": "r²SCAN+rVV10", "starting_structure": "a measured one from the Crystallography Open Database"}, "ground_state": {"method": "r²SCAN+rVV10", "program": "dft", "energy_above_hull_meV_per_atom": 103, "magnetic_order": "none"}, "notes_on_the_results": {"notes": ["Without the coupling, neither edge is a threefold level that lies clear of the other bands, so no split-off energy is given.", "The remaining notes are on the crystal's structure and ground state.", "Its volume ends 7% smaller than in the measured structure from which it began. The calculation leaves out thermal and zero-point expansion."]}, "run_times": {"this_property": ["r²SCAN single point, 2 runs (72 atoms): 13 s (16 k-points) and 18 s (50 k-points) on 16 vCPUs (AMD EPYC).", "r²SCAN single point with band energies, 2 runs (72 atoms, 16 k-points): 14 s (bands at 15 k-points) and 22 s (bands at 44 k-points) on 16 vCPUs (AMD EPYC).", "r²SCAN+SOC single point with band energies (72 atoms, 16 k-points, with a search for the band edges over many further k-points): 30 s on 16 vCPUs (AMD EPYC).", "Together these used 26 vCPU-minutes."]}}